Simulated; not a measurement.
{"formula": "Ti5Ta2Nb4", "space_group": "C2/m", "property": "magnetic ground state among collinear orders", "method": {"name": "r²SCAN", "program": "dft", "known_error": "On metals with no moment on V to Ni or in an f shell in our tests, it told rightly whether a magnet has a net moment or is an antiferromagnet in 4 of 7, gave moments to 7 of 18 that have no magnetic order, and made weak magnets' moments several times too large. Its competing phases and elements may have used any of our builds. Put on one zero, their energies agreed within 0.13 meV per atom in nine of ten, but about one magnetic run in fifty ended in another state."}, "notes": ["The moments are spins alone, and a site's is that within a sphere whose radius is about 0.4 of its atom's shortest bond.", "A label such as Ti1 counts that element's sites, in the structure's order.", "The values with spin–orbit coupling rest on a further run, with no atom moved and the spins started along c. All the others leave it out."], "caution": "Some of these results are doubtful; see the notes after them.", "values": {"magnetic_order": "antiferromagnetic", "kind_of_order_is_decided_in_this_method": true, "net_moment_μB_per_formula_unit": 0.0, "site_moments_μB": {"Ti1": [0.64, -0.64], "Ti2": [0.76, -0.76], "Ti3": [0.49, -0.49], "Ta": [0.14, -0.14], "Nb1": [0.13, -0.13], "Nb2": [0.08, -0.08]}, "with_spin_orbit": {"sizes_of_spin_moments_μB": {"Ti": {"from": 0.51, "to": 0.75}}}, "without_it_on_the_same_k_points": {"sizes_of_spin_moments_μB": {"Ti": {"from": 0.51, "to": 0.75}}}, "list_of_orders": [{"order": "the ground state's order (spins opposed in half of the Ti3–Ti3 pairs at 2.84 Å, all of the Ti1–Ti2 pairs at 3.20 Å and none of the Ti2–Ti3 pairs at 4.67 Å)", "energy_meV_per_magnetic_atom": -15.7}, {"order": "spins opposed in half of the Ti3–Ti3 pairs at 2.84 Å, all of the Ti1–Ti2 pairs at 3.20 Å and all of the Ti2–Ti3 pairs at 4.67 Å", "energy_meV_per_magnetic_atom": -13.1}, {"order": "parallel spins (0.3 μB on only 3/5 of the Ti)", "energy_meV_per_magnetic_atom": 0}]}, "structure": {"cell": {"a": 16.776, "b": 3.323, "c": 7.218, "beta": 104.04}, "sites": [["Ti", "2a", 0, 0, 0], ["Ti", "4i", 0.1799, 0, 0.9214], ["Ti", "4i", 0.2735, 0, 0.3624], ["Ta", "4i", 0.0906, 0, 0.4539], ["Nb", "4i", 0.3633, 0, 0.8074], ["Nb", "4i", 0.4518, 0, 0.2743]], "relaxed_in": "r²SCAN", "starting_structure": "a calculated one from the Alexandria database"}, "ground_state": {"method": "r²SCAN", "program": "dft", "energy_above_hull_meV_per_atom": 65}, "notes_on_the_results": {"notes": ["By their coarse meshes of k-points, the list's energies can be several meV off.", "Spins are opposed in half of the Ti3–Ti3 pairs at 2.84 Å and in half of the Ti2–Ti2 pairs at 2.88 Å. Only some starts reach its moments, and DFT often gives such a metal moments that the real one lacks, so this one's may not be real.", "This is the lowest state found from 23 collinear starts. The list's distances and energies, per Ti, are from rougher runs with fewer k-points, on one structure close to the final one. With the two compared states relaxed and with the full k-points, this state lies 12.2 meV per Ti below the state without moments.", "In its magnetic order, a distortion strains the crystal by up to 0.6% and shifts atoms by up to 0.02 Å, which is averaged out in the structure that is given."]}}